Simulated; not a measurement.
{"formula": "C14H10BrNS", "space_group": "P-1", "property": "orbital make-up of the electronic states", "method": {"name": "r²SCAN+rVV10, with Löwdin's projections of the states", "program": "our DFT code", "known_error": "In our tests on 61 crystals, our DFT code and VASP agreed within 0.05 eV on a centre and 1 point on a share nine times in ten, but another choice of orbitals often changes a share by 10 to 60% of itself, and typically moves a centre by 0.1 eV, or by 0.3 for an early metal's d and 0.7 for a metal's p."}, "notes": ["Our DFT code projects the states on free atoms' orbitals, made orthogonal by Löwdin's method, and our own script averages over energy, so counts and shares are approximate.", "A shell's centre is the mean energy of the middle 80% of its filled states, over all its element's atoms, and its marks are the means around their 10% and 90% points. Its count includes its share of the bonds, so a formally empty shell has one too.", "What a shell has below the lowest energy that is counted, as in the 2s bands of N, O and F, is left out, so its count can be short.", "Energies are from the valence-band top, and states are counted down to −12 eV. A shell may have gaps between its marks, so its centre is a mean and needn't be a level. Weight in a distant band can pull a mark far out, and the centre too.", "The shares of the highest filled and the lowest empty state are means over any states that are degenerate with them. Those within 0.3 eV can differ, since a flatter band nearby can outweigh that state.", "The rest of the states lies in shells that aren't named, such as most elements' outer s, or in no orbital, as between the atoms.", "These states are calculated without spin–orbit coupling, which would split Br 4p.", "The remaining notes are on the crystal's structure and ground state.", "In a crystal of molecules, the gap in r²SCAN+rVV10 was typically 35 to 45% narrower than by G₀W₀ in our tests."], "structure": {"cell": {"a": 6.589, "b": 9.152, "c": 9.743, "alpha": 82.27, "beta": 84.64, "gamma": 89.63}, "sites": [["C", "2i", 0.009, 0.1232, 0.2388], ["C", "2i", 0.0092, 0.2136, 0.4578], ["C", "2i", 0.1127, 0.1886, 0.3324], ["C", "2i", 0.1949, 0.8242, 0.5097], ["C", "2i", 0.196, 0.9156, 0.7319], ["C", "2i", 0.2757, 0.4082, 0.9311], ["C", "2i", 0.2857, 0.5141, 0.8147], ["C", "2i", 0.2964, 0.8876, 0.606], ["C", "2i", 0.3094, 0.9806, 0.8375], ["C", "2i", 0.3724, 0.8616, 0.9458], ["C", "2i", 0.3707, 0.5593, 0.2599], ["C", "2i", 0.3814, 0.6662, 0.1435], ["C", "2i", 0.4427, 0.3158, 0.9524], ["C", "2i", 0.4604, 0.5295, 0.7201], ["H", "2i", 0.0927, 0.1044, 0.1416], ["H", "2i", 0.142, 0.3952, 1.0056], ["H", "2i", 0.1573, 0.5863, 0.7957], ["H", "2i", 0.2136, 0.061, 0.886], ["H", "2i", 0.2709, 0.2202, 0.3053], ["H", "2i", 0.2744, 0.8036, 0.4117], ["H", "2i", 0.2355, 0.5453, 0.3329], ["H", "2i", 0.4473, 0.0377, 0.7871], ["H", "2i", 0.4572, 0.9144, 0.583], ["H", "2i", 0.4641, 0.612, 0.6292], ["N", "2i", 0.4534, 0.2045, 0.0618], ["S", "2i", 0.2018, 0.7948, 0.0891], ["Br", "2i", 0.151, 0.3047, 0.5856]], "relaxed_in": "r²SCAN+rVV10", "starting_structure": "a measured one from the Crystallography Open Database"}, "values": {"filled_shells": {"C 2p": {"electrons_per_atom": 2.8, "centre_eV": -4.59, "lower_mark_eV": -9.0, "upper_mark_eV": -0.7}, "H 1s": {"electrons_per_atom": 0.7, "centre_eV": -5.49, "lower_mark_eV": -9.5, "upper_mark_eV": -3.0}, "N 2p": {"electrons_per_atom": 3.6, "centre_eV": -3.48, "lower_mark_eV": -8.8, "upper_mark_eV": -0.9}, "S 3p": {"electrons_per_atom": 3.9, "centre_eV": -3.27, "lower_mark_eV": -7.4, "upper_mark_eV": -0.5}, "Br 4p": {"electrons_per_atom": 5.0, "centre_eV": -2.3, "lower_mark_eV": -5.4, "upper_mark_eV": -0.7}}, "shares_within_0.3_eV_of_the_valence_band_top_percent": {"C 2p": 73, "Br 4p": 12, "S 3p": 9, "N 2p": 5, "the rest": 1}, "shares_within_0.3_eV_of_the_conduction_band_bottom_percent": {"C 2p": 72, "N 2p": 10, "S 3p": 8, "H 1s": 4, "Br 4p": 1, "the rest": 7}, "shares_of_the_highest_filled_state_percent": {"C 2p": 67, "Br 4p": 18, "S 3p": 12, "N 2p": 1, "the rest": 1}, "shares_of_the_lowest_empty_state_percent": {"C 2p": 68, "N 2p": 11, "S 3p": 9, "H 1s": 5, "Br 4p": 1, "the rest": 7}}, "ground_state": {"method": "r²SCAN+rVV10", "program": "our DFT code", "energy_above_hull_meV_per_atom": 225, "magnetic_order": "none"}, "run_times": {"this_property": ["Our DFT code, r²SCAN+rVV10 single point with density of states (54 atoms, 36 k-points, 324-point k-mesh for the density of states): 89 s on 16 vCPUs (AMD EPYC)."]}}